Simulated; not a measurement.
{"material": "A free film of monoclinic (P2₁/c) HfO2 with (010) faces, 6 layers of cations thick, at its crystal's own lattice, with 2 × (O replaced by NH) on each face of the cell", "series": ["A free film of monoclinic (P2₁/c) HfO2 with (010) faces, 6 layers of cations thick, at its crystal's own lattice, with both faces ended alike. What changes is the ending.", "A free film of HfO2 with faces that come from the fluorite cube's {100}, 6 layers of cations thick, at its crystal's own lattice, with 2 × (O replaced by NH) on each face of the cell. What changes is the phase and its face.", "A free film of monoclinic (P2₁/c) HfO2 with (010) faces, 6 layers of cations thick, at its crystal's own lattice, with n × (O replaced by NH) on each face of the cell. What changes is the number n.", "A free film of a compound in the phase monoclinic (P2₁/c) with (010) faces, 6 layers of cations thick, at its crystal's own lattice, with 2 × (O replaced by NH) on each face of the cell. What changes is the compound."], "method": "Plane-wave PAW DFT in VASP 6.6.1, with static nuclei and a 600 eV cutoff, on a neutral periodic film of Hf12O20N4H4 with 14 Å of vacuum and a dipole correction. It was cut from the crystal's r²SCAN+rVV10 structure (indexed on a cell of 5.087, 5.183 and 5.249 Å at 90.0°, 99.3° and 90.0°), with a face of 5.087 × 5.249 Å at 80.7°. Energies are on a 2×2 k-mesh that is shifted off Γ. Levels are on a 2×2 one with Γ, which can miss a band's edge, and so are HSE06's energies, as differences from r²SCAN+rVV10's. One-shot HSE06 is HSE06's energy and levels on r²SCAN+rVV10's orbitals, without self-consistency. There is no vibrational energy, substrate or electrode. The learned potential PET-MAD, with an electrostatic term of ours, relaxed 761 arrangements of a face on 1 cut of the crystal, with the inside held, and then 12 whole films. It also relaxed 3 starts made from the forms that like films take at another thickness or strain, in a smaller cell or in a like compound. This film comes from such a start. With steps from PET-MAD, r²SCAN+rVV10 relaxed 2 structures, and this is the lowest that keeps the phase. The others ended +0.02 eV from it. No larger cell was searched, and no other phase unless this film or a like one fell into it. Every atom was free, with no symmetry. The other functionals' values are single points on that structure and on its crystal's. By our own marks, a film keeps its phase if at most a twentieth of its middle layers' bonds break, as few are new, and as vectors they lie within 0.42 Å of the crystal's on average. A bond that moves by over 1.2 Å counts as broken.", "known_errors": ["We have no measured energy for this sort of ending.", "The crystals' ionisation energies in HSE06, one-shot or self-consistent, against 9 from photoemission on oxides and GaN: 7% off on average (our mark is 10%), and 3 are too large in size; the changes between them are 71% off (mark 50%), and 24 of 27 go the right way. This missed our marks.", "A search with twice the effort, from another seed, found a lower form, by over 0.02 J/m², in 3 of 34 films with an ending or moved ions that keep their phase. The largest gain was 0.09 J/m², or 8% of their mean surface energy.", "The records give the forms so found, but a film with no such start may have missed as much.", "With hydrogen on the faces, the levels depend on which of several nearly tied arrangements is lowest. In 33 of our first 94 watered films with several forms, those within 0.1 eV of each other differed by over 0.5 eV in the vacuum's step, and by up to 1.9 eV, or 30% of an ionisation energy.", "In PBEsol, Quantum ESPRESSO's energies for each area differ from VASP's by 1.1% on average, in 82 of our bare films.", "On average over the 348 of our bare HfO2 films that had both, one-shot HSE06 differs from self-consistent HSE06 by 0.3% in the energy for each area, +0.05 eV (+0.6%) in the ionisation energy and +0.13 eV (+2.5%) in the gap.", "Another code, our DFT code, with its own PAW files, puts the polar, antipolar and tetragonal crystals' r²SCAN+rVV10 energies over the monoclinic's within 2.1 meV per cation of VASP's, and within 3.5%."], "thickness_at_the_crystal's_density_nm": 1.55, "r²SCAN+rVV10_phase": "Of the 42 bonds that its middle has as cut, it has broken 2, and it has made 0 new. As vectors they lie 0.26 Å from the crystal's. The coordination there is 6.6. So it keeps its phase.", "energies": {"about": "The film's energy over that of its crystal and the gases, for the area of its two faces, so it's their mean. The cell takes up 4 NH3 and gives off 4 H2O, as free molecules at 0 K.", "surface_energy_J_per_m2": {"r²SCAN+rVV10": 3.053, "r²SCAN": 2.871, "PBEsol": 2.614, "LDA": 2.841, "one-shot HSE06": 2.614, "HSE06": 2.609, "spread_as_percent_of_the_main_value": 15}, "the_compound's_usual_phase": "monoclinic (P2₁/c)", "the_film's_energy_over_that_phase's_crystal_and_the_gases_meV_per_cation": {"r²SCAN+rVV10": 836.8, "r²SCAN": 786.8, "PBEsol": 716.5, "LDA": 778.7, "one-shot HSE06": 716.4, "HSE06": 715.0}, "coverage": "7.59 × (O replaced by NH) per nm²", "energy_of_the_change_from_the_bare_film_eV": {"for": "each (O replaced by NH)", "r²SCAN+rVV10": 1.034, "r²SCAN": 1.075, "PBEsol": 0.934, "LDA": 0.911, "one-shot HSE06": 0.971, "HSE06": 0.968, "methods_agree_on_the_sign": "yes"}}, "r²SCAN+rVV10_stress": {"about": "The film's stress beyond its crystal's, as the mean of its two faces. It's positive where a face would shrink, and x is along the cell's first axis.", "surface_stress_N_per_m": {"xx": -2.23, "yy": 1.77, "xy": 0.68}}, "levels_eV": {"the_top's_vacuum_over_the_bottom's": {"r²SCAN+rVV10": 0.0, "r²SCAN": 0.0, "PBEsol": 0.0, "LDA": 0.0, "HSE06": 0.0}, "about_the_edges": "Against the vacuum beside each face. The film's own edges are its last filled and first empty levels, wherever in the film they lie. The crystal's edges are those of the bulk, placed by the mean potential at the middle layers' cations, so they leave out surface states and confinement.", "the_film's_own_edges": {"r²SCAN+rVV10": {"top": {"ionisation_energy": 5.67, "electron_affinity": 1.54}, "bottom": {"ionisation_energy": 5.67, "electron_affinity": 1.54}, "gap": 4.13}, "one-shot HSE06": {"top": {"ionisation_energy": 6.27, "electron_affinity": 1.08}, "bottom": {"ionisation_energy": 6.27, "electron_affinity": 1.08}, "gap": 5.19}, "HSE06": {"top": {"ionisation_energy": 6.22, "electron_affinity": 1.13}, "bottom": {"ionisation_energy": 6.22, "electron_affinity": 1.13}, "gap": 5.09}}, "the_crystal's_edges": {"r²SCAN+rVV10": {"top": {"ionisation_energy": 5.75, "electron_affinity": 1.19}, "bottom": {"ionisation_energy": 5.75, "electron_affinity": 1.2}, "gap": 4.55}, "one-shot HSE06": {"top": {"ionisation_energy": 6.48, "electron_affinity": 0.73}, "bottom": {"ionisation_energy": 6.49, "electron_affinity": 0.73}, "gap": 5.75}, "HSE06": {"top": {"ionisation_energy": 6.39, "electron_affinity": 0.73}, "bottom": {"ionisation_energy": 6.39, "electron_affinity": 0.74}, "gap": 5.66}}, "change_in_the_crystal's_ionisation_energy_from_the_bare_film_as_the_faces'_mean": {"r²SCAN+rVV10": -2.52, "one-shot HSE06": -2.51, "HSE06": -2.63, "methods_agree_on_the_sign": "yes"}}, "r²SCAN+rVV10_structure": {"about": "Coordinations are Hoppe's effective ones, with their weighted bond lengths. An anion's charge is Bader's, with its hydrogens'. A face's anions are those down to 1.2 Å under its outer layer of cations.", "space_group_within_0.05_A": "Pc", "its_cut_leaves_two_like_faces": true, "the_crystal": {"coordination": 6.8, "bond_A": 2.125, "bader_charge_e": 2.65, "anions": ["4 O on 3 cations at 2.08 Å, -1.30 e", "4 O on 4 cations at 2.19 Å, -1.35 e"]}, "layers_of_cations_from_the_top": {"coordination": [5.6, 6.6, 6.6, 6.6, 6.6, 5.6], "bond_A": [2.11, 2.139, 2.119, 2.119, 2.139, 2.11], "bader_charge_e": [2.54, 2.61, 2.65, 2.65, 2.61, 2.54]}, "spacings_between_them_A": [2.261, 2.636, 2.575, 2.636, 2.261], "their_changes_from_the_crystal's_percent": [-12.7, 1.7, -0.6, 1.7, -12.7], "each_face's_anions_and_any_foreign_ones_inside": {"top": ["1 N on 4 cations at 2.16 Å, -1.71 e", "1 NH2 on 2 cations at 2.27 Å, -0.64 e", "1 O on 2 cations at 1.99 Å, -1.28 e", "1 O on 4 cations at 2.23 Å, -1.38 e"], "bottom": ["1 N on 4 cations at 2.16 Å, -1.71 e", "1 NH2 on 2 cations at 2.27 Å, -0.64 e", "1 O on 2 cations at 1.99 Å, -1.28 e", "1 O on 4 cations at 2.23 Å, -1.38 e"]}, "cell_A": [[5.087, 0.0, 0.0], [0.849, 5.18, 0.0], [0.0, 0.0, 30.7]], "fractional_positions": {"H": "0.4076 0.4243 0.7717; 0.6225 0.6176 0.7653; 0.6231 0.1182 0.2349; 0.4082 0.9250 0.2283", "N": "0.5064 0.5098 0.7484; 0.9989 0.4944 0.6800; 0.9989 0.9944 0.3201; 0.5067 0.0102 0.2516", "O": "0.9936 0.9900 0.7404; 0.4983 0.9948 0.6775; 0.5036 0.4931 0.6579; 0.9980 0.0060 0.6540; 0.0998 0.6144 0.5970; 0.5413 0.0217 0.5903; 0.6063 0.5336 0.5762; 0.0615 0.1453 0.5729; 0.9345 0.8494 0.5146; 0.4455 0.0328 0.5019; 0.4455 0.5328 0.4982; 0.9345 0.3494 0.4855; 0.0615 0.6453 0.4272; 0.6062 0.0335 0.4239; 0.5413 0.5217 0.4098; 0.0998 0.1144 0.4030; 0.9980 0.5060 0.3460; 0.5035 0.9931 0.3422; 0.4983 0.4949 0.3226; 0.9933 0.4899 0.2596", "Hf": "0.7641 0.2393 0.7019; 0.2301 0.7542 0.7011; 0.7487 0.7293 0.6285; 0.2434 0.2645 0.6272; 0.2860 0.8008 0.5489; 0.7284 0.2260 0.5350; 0.7284 0.7260 0.4651; 0.2860 0.3008 0.4511; 0.2434 0.7645 0.3729; 0.7487 0.2293 0.3716; 0.2300 0.2543 0.2989; 0.7641 0.7394 0.2982"}}, "run_times": ["a crystal's r²SCAN+rVV10 relaxation in VASP, with steps from PET-MAD, 3 runs (12 to 24 atoms): 415 to 482 s each on 16 vCPUs (AMD EPYC).", "a search of the faces with the learned potential PET-MAD, 5 runs (36 to 40 atoms): 112 to 277 s each on 16 vCPUs (AMD EPYC, Intel Xeon).", "a film's r²SCAN+rVV10 relaxation in VASP, with steps from PET-MAD, 3 runs (36 to 40 atoms): 463 to 588 s each on 16 vCPUs (AMD EPYC, Intel Xeon).", "relaxations with the learned potential PET-MAD, 4 runs (36 to 40 atoms): 22 to 34 s each on 8 vCPUs (AMD EPYC, Intel Xeon).", "a film's single points in VASP, in r²SCAN+rVV10, r²SCAN, PBEsol and the LDA, with Bader's charges by critic2, 2 runs (36 to 40 atoms): 425 to 526 s each on 16 vCPUs (Intel Xeon).", "a film's one-shot HSE06 single point in VASP, after one in r²SCAN+rVV10, 2 runs (36 to 40 atoms): 321 to 325 s each on 16 vCPUs (Intel Xeon).", "a film's HSE06 single point in VASP, after one in r²SCAN+rVV10, 2 runs (36 to 40 atoms): 1,803 to 2,075 s each on 32 vCPUs (AMD EPYC, Intel Xeon).", "a crystal's single points in VASP, in r²SCAN+rVV10, r²SCAN, PBEsol and the LDA, with Bader's charges by critic2 (12 atoms): 205 s on 8 vCPUs (AMD EPYC).", "a crystal's one-shot HSE06 single point in VASP, after one in r²SCAN+rVV10, 2 runs (12 atoms): 109 to 135 s each on 8 vCPUs (AMD EPYC).", "a crystal's HSE06 single point in VASP, after one in r²SCAN+rVV10 (12 atoms): 406 s on 16 vCPUs (Intel Xeon).", "a crystal's single points in VASP, in r²SCAN+rVV10, r²SCAN, PBEsol and the LDA, with Bader's charges by critic2 (12 atoms): 176 s on 16 vCPUs (AMD EPYC).", "a crystal's HSE06 single point in VASP, after one in r²SCAN+rVV10 (12 atoms): 583 s on 32 vCPUs (AMD EPYC).", "a crystal's r²SCAN+rVV10 relaxation in VASP, with steps from PET-MAD, 6 runs (12 atoms): 264 to 519 s each on 8 vCPUs (AMD EPYC).", "a molecule's r²SCAN+rVV10 relaxation in VASP, and its single points in the other functionals, 2 runs (3 to 4 atoms): 344 to 457 s each on 16 vCPUs (AMD EPYC, Intel Xeon)."]}